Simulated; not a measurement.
{"formula": "Ca3ZnP", "space_group": "Pnma", "property": "electric field gradients and quadrupole couplings", "method": {"name": "r²SCAN+rVV10", "program": "dft", "known_error": "In our tests on 74 crystals, none a known magnet or with a U, 83 quadrupole couplings lay typically 10% from the measured ones, but small ones can be far off, and in four salts with nearly degenerate d orbitals Fe's Mössbauer splittings were mostly 1.6 to 3 times too large."}, "notes": ["The gradients are for atoms at rest. Vzz is the tensor's principal value of largest size. A coupling is the size of eQVzz/h, for the isotope's tabulated quadrupole moment Q (Stone, IAEA, INDC(NDS)-0833, 2021). A site's number counts its element's sites in the structure's order.", "The gradients are those of the magnetic state, whose order, uneven filling of the orbitals or slight distortion can give a site a gradient or an asymmetry that the structure's symmetry forbids. Where it makes a site's atoms differ, the largest is given. An NQR line leaves out the hyperfine field of that order, which would split it.", "The remaining notes are on the crystal's structure and ground state.", "r²SCAN+rVV10 can choose the wrong magnetic order, or give one to a crystal that really has none."], "caution": "Some of these results are doubtful; see the notes after them.", "values": {"sites": {"Ca1": {"Vzz_1e21_V_per_m2": -1.27, "asymmetry": 0.08, "isotope": "43Ca", "quadrupole_coupling_size_MHz": 1.25, "highest_NQR_line_MHz": 0.267}, "Ca2": {"Vzz_1e21_V_per_m2": -0.95, "asymmetry": 0.8, "isotope": "43Ca", "quadrupole_coupling_size_MHz": 0.937, "highest_NQR_line_MHz": 0.187}, "Ca3": {"Vzz_1e21_V_per_m2": 2.16, "asymmetry": 0.01, "isotope": "43Ca", "quadrupole_coupling_size_MHz": 2.13, "highest_NQR_line_MHz": 0.456}, "Zn": {"Vzz_1e21_V_per_m2": -1.73, "asymmetry": 0.83, "Vzz_axis": "at 75° to its shortest bond (to Ca)", "isotope": "67Zn", "quadrupole_coupling_size_MHz": 5.1, "highest_NQR_line_MHz": 1.39}, "P": {"Vzz_1e21_V_per_m2": -1.4, "asymmetry": 0.4}}}, "structure": {"cell": {"a": 7.506, "b": 4.354, "c": 16.843}, "sites": [["Ca", "4c", 0.0173, 0.25, 0.0972], ["Ca", "4c", 0.1659, 0.25, 0.7106], ["Ca", "4c", 0.3684, 0.25, 0.944], ["Zn", "4c", 0.138, 0.25, 0.3004], ["P", "4c", 0.2643, 0.25, 0.5398]], "relaxed_in": "r²SCAN+rVV10", "starting_structure": "a calculated one from the Open Quantum Materials Database"}, "ground_state": {"method": "r²SCAN+rVV10", "program": "dft", "energy_above_hull_meV_per_atom": 66, "magnetic_order": "antiferromagnetic"}, "notes_on_the_results": {"notes": ["Where the asymmetry is near 1, Vzz's sign and axis say little.", "The remaining notes are on the crystal's structure and ground state.", "In r²SCAN+rVV10, a gap as narrow as this crystal's is often half the real one, or less."]}, "run_times": {"this_property": ["r²SCAN+rVV10 single point with electric field gradients (40 atoms, 48 k-points, spin-polarised): 2.9 min on 16 vCPUs (Intel Xeon)."]}}